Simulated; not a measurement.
{"formula": "BaNi5Ga3", "space_group": "Cmcm", "property": "relaxed structure and formation energy", "method": {"name": "r²SCAN", "program": "dft", "known_error": "On alloys and other crystals with few anions or none in our tests, it missed measured formation enthalpies by 0.05 eV per atom and volumes by 1.5% on average. Its competing phases and elements may have used any of our builds. Put on one zero, their energies agreed within 0.13 meV per atom in nine of ten, but about one magnetic run in fifty ended in another state."}, "notes": ["A learned potential took the relaxation's first steps, and DFT finished it. No distortion of lower symmetry was looked for, except any that an order of spins or orbitals brings, so the crystal may be unstable against one.", "The hull is built from a list of measured and predicted phases of these elements, in the same method. Most of those were relaxed by a learned potential and then loosely by DFT, which in a few left the potential's cell as it was.", "In our tests the cohesive energies of 22 transition metals missed by 0.4 eV per atom on average, and a compound carries its elements' errors in proportion.", "The states at the Fermi level are averaged over about 0.1 eV.", "A label such as Ni1 counts that element's sites, in the structure's order.", "The formation energy is relative to bcc Ba, ferromagnetic fcc Ni and α-Ga.", "Our list of phases has no other structure of this formula, so none was compared."], "values": {"formation_energy_eV_per_atom": -0.29, "energy_above_hull_meV_per_atom": 64, "cohesive_energy_eV_per_atom": 4.05, "band_gap_eV": 0.0, "states_at_fermi_level_per_eV_per_atom": 0.44, "unenhanced_sommerfeld_coefficient_mJ_per_K2_per_mol_of_atoms": 1.03, "density_g_per_cm3": 7.51, "volume_Å3_per_atom": 15.72, "magnetic_order": "none", "dimensions_of_bonding": 3, "is_polar": false, "nearest_neighbours_Å": {"Ni–Ga": 2.32, "Ni–Ni": 2.42, "Ba–Ga": 3.28}, "neighbours": {"Ba": "7 Ga (4 at 3.28, 1 at 3.34 and 2 at 3.42 Å), 14 Ni at 3.35 to 3.75 Å and 2 Ba at 3.88 Å", "Ni1": "6 Ni (2 at 2.42 and 4 at 2.64 Å) and 4 Ga at 2.49 Å", "Ni2": "4 Ga (1 at 2.36, 2 at 2.40 and 1 at 2.58 Å), 5 Ni (1 at 2.42, 2 at 2.77 and 2 at 2.86 Å) and 2 Ba at 3.35 Å", "Ni3": "4 Ga (1 at 2.32, 2 at 2.37 and 1 at 2.42 Å), 5 Ni (1 at 2.55, 2 at 2.64 and 2 at 2.77 Å) and 3 Ba (1 at 3.52 and 2 at 3.69 Å) [1 more Ni at 3.57 Å]", "Ga1": "6 Ni (4 at 2.37 and 2 at 2.58 Å) and 3 Ba (1 at 3.34 and 2 at 3.42 Å) [2 more Ni at 3.15 Å]", "Ga2": "7 Ni at 2.32 to 2.49 Å, 1 Ga at 3.12 Å and 2 Ba at 3.28 Å"}, "lowest_mixture_of_other_formulas": [{"formula": "Ni3Ga", "space_group": "Pm-3m", "share_of_atoms": 0.444, "formation_energy_eV_per_atom": -0.278, "structure_is_from": "the Materials Project"}, {"formula": "BaNi2Ga3", "space_group": "Cmcm", "share_of_atoms": 0.333, "formation_energy_eV_per_atom": -0.483, "structure_is_by_analogy": true}, {"formula": "BaNi2Ga", "space_group": "R-3m", "share_of_atoms": 0.222, "formation_energy_eV_per_atom": -0.313, "structure_is_from": "OQMD"}], "energy_above_that_mixture_meV_per_atom": 64}, "structure": {"cell": {"a": 3.876, "b": 12.306, "c": 11.862}, "sites": [["Ba", "4c", 0, 0.1859, 0.25], ["Ni", "4a", 0, 0, 0], ["Ni", "8f", 0, 0.1877, 0.5605], ["Ni", "8f", 0, 0.4526, 0.1424], ["Ga", "4c", 0, 0.9147, 0.25], ["Ga", "8f", 0, 0.3783, 0.5375]], "relaxed_in": "r²SCAN", "before_relaxation": {"source": "a guess, made by putting other elements into a known structure and scaling its cell", "space_group": "Cmcm", "cell": {"a": 3.871, "b": 12.323, "c": 12.118}, "sites": [["Ba", "4c", 0, 0.1676, 0.25], ["Ni", "4a", 0, 0, 0], ["Ni", "8f", 0, 0.1978, 0.5699], ["Ni", "8f", 0, 0.4499, 0.1431], ["Ga", "4c", 0, 0.8977, 0.25], ["Ga", "8f", 0, 0.381, 0.5406]]}}, "notes_on_the_results": {"notes": ["No lower state came from starting with parallel spins."]}, "run_times": {"relaxation_and_ground_state": ["The learned potential PET-OMat, first guess at the structure, which DFT may not use (18 atoms): 13 s on 4 vCPUs (AMD EPYC).", "r²SCAN single point, 2 runs (18 atoms): 31 s (108 k-points, light settings) and 53 s (40 k-points, spin-polarised) on 4 vCPUs (Intel Xeon).", "r²SCAN single point, 3 runs (18 atoms): from 20 s (108 k-points, spin-polarised, light settings) to 49 s (324 k-points) on 16 vCPUs (Intel Xeon), summing to 89 s.", "r²SCAN relaxation (18 atoms, 180 k-points, 6 steps): 34 s on 16 vCPUs (Intel Xeon).", "r²SCAN single point with band energies (18 atoms, 180 k-points, bands at 147 k-points): 63 s on 16 vCPUs (Intel Xeon).", "Together these used 56 vCPU-minutes."]}}